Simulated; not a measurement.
{"formula": "RbLiRe2O8", "space_group": "C2/m", "property": "band gap", "method": {"name": "HSE06, without phonons or spin–orbit coupling, but for the values that name the coupling", "program": "dft"}, "notes": ["The change that spin–orbit coupling makes to the gap is from HSE06 made self-consistent with it.", "Coordinates of k are in the reciprocal axes of the conventional cell."], "values": {"band_gap_eV": 5.74, "gap_type": "direct", "valence_top_at": "Γ", "conduction_bottom_at": "Γ", "least_direct_gap_eV": 5.74, "band_gap_with_spin_orbit_eV": 5.71, "gap_type_with_spin_orbit": "indirect, but nearly direct", "least_direct_gap_with_spin_orbit_eV": 5.72}, "structure": {"cell": {"a": 11.44, "b": 5.557, "c": 7.331, "beta": 116.26}, "sites": [["Rb", "2a", 0, 0, 0], ["Li", "2d", 0, 0.5, 0.5], ["Re", "4i", 0.1947, 0, 0.6629], ["O", "4i", 0.1827, 0, 0.4196], ["O", "4i", 0.356, 0, 0.8392], ["O", "8j", 0.1157, 0.2495, 0.6975]], "relaxed_in": "r²SCAN", "starting_structure": "a calculated one from the Alexandria database"}, "ground_state": {"method": "r²SCAN", "program": "dft", "energy_above_hull_meV_per_atom": 48, "band_gap_eV": 4.66, "band_gap_with_spin_orbit_eV": 4.62, "magnetic_order": "none"}, "notes_on_the_results": {"notes": ["The valence bands are as high at the zone-boundary point k = (1, 0, −0.5), to within 0.01 eV.", "The conduction bands are as low at a point near k = (0.09, 0, −0.24), to within 0.01 eV."], "on_the_method": {"known_error": "In our tests on 35 oxides of early transition metals to which it gave over 4 eV, HSE06's gap was always wider than the measured one, mostly an edge of absorption, by 1.0 eV on average."}}, "run_times": {"this_property": ["HSE06 single point with band energies, 2 runs (12 atoms): 18 s (3×3×3 k-mesh, bands at 3 k-points) and 25 s (30 k-points, bands at 7 k-points) on 16 vCPUs (Intel Xeon).", "HSE06+SOC single point with band energies (12 atoms, 3×3×3 k-mesh, bands at 3 k-points): 49 s on 16 vCPUs (Intel Xeon).", "Together these used 25 vCPU-minutes."]}}